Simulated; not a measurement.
{"formula": "Sc3AlC3", "space_group": "Pmma", "property": "plasma frequency and Fermi velocity", "method": {"name": "r²SCAN", "program": "The DFT code and BoltzTraP2 26.3.1", "known_error": "In our tests on 28 metals, its plasma frequencies missed the measured ones by 13% in the median and were mostly too high, most of all in the magnets Fe and FeSn, at 1.7 and 2.6 times the measured."}, "notes": ["BoltzTraP2 interpolated the bands from 180 irreducible k-points. The sums over the Fermi surface are at 300 K, without spin–orbit coupling. The plasma frequency is Drude's, unscreened. All electrons are taken to have one mean free path λ, which isn't calculated. Correlations that make electrons heavier are left out."], "structure": {"cell": {"a": 6.499, "b": 3.3, "c": 9.563}, "sites": [["Sc", "2e", 0.25, 0, 0.0469], ["Sc", "4j", 0.012, 0.5, 0.2947], ["Al", "2e", 0.25, 0, 0.4996], ["C", "2e", 0.25, 0, 0.2906], ["C", "4j", 0.0125, 0.5, 0.9316]], "relaxed_in": "r²SCAN", "starting_structure": "a calculated one, made by putting other elements into a structure from the Materials Project or the Crystallography Open Database and relaxing it with the learned potential PET-OMat"}, "values": {"plasma_frequency_eV": 3.47, "rms_fermi_velocity_1e5_m_per_s": 5.14, "resistivity_times_mean_free_path_1e-16_ohm_m2": 21.9, "lowest_plasma_frequency_eV": 2.5, "highest_plasma_frequency_eV": 4.0, "resistivity_times_mean_free_path_along_best_axis_1e-16_ohm_m2": 17.5, "resistivity_times_mean_free_path_along_worst_axis_1e-16_ohm_m2": 37.8}, "ground_state": {"method": "r²SCAN", "program": "dft", "energy_above_hull_meV_per_atom": 66, "magnetic_order": "none"}, "notes_on_the_results": {"notes": ["The plasma frequency is 4.00 eV along b, 3.72 along a and 2.50 along c, with a root mean square of 3.47. On their own k-mesh, these sums have 0.26 states per eV and atom at the Fermi level.", "The resistivity times λ is 17.5 × 10⁻¹⁶ Ω m² along b, 18.7 along a and 37.8 along c, with a harmonic mean of 21.9."]}, "run_times": {"this_property": ["r²SCAN single point with band energies, 3 runs (14 atoms, 216 k-points): from 9 s (bands at 80 k-points) to 16 s (bands at 320 k-points) on 16 vCPUs (AMD EPYC), summing to 36 s.", "BoltzTraP2, band interpolation and Boltzmann transport, 2 runs (14 atoms, 4 bands): 3 s (80 irreducible k-points) and 4 s (180 irreducible k-points) on 4 vCPUs (AMD EPYC).", "Together these used 10 vCPU-minutes."]}}